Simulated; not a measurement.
{"formula": "LiSbS2", "space_group": "C2/c", "property": "Seebeck coefficient against doping and temperature", "of": {"carriers": "holes"}, "method": {"name": "Boltzmann equation at a constant relaxation time, on r²SCAN's bands with spin–orbit coupling", "program": "The DFT code and BoltzTraP2 26.3.1", "known_error": "In our tests on 18 doped crystals with gaps under 1 eV in r²SCAN, it missed 76 measured coefficients by 24 μV/K in the median, and nine in ten by under 100."}, "notes": ["Each mass is that of one parabolic band with as many holes and the same conductivity or Seebeck coefficient. Those are of the holes alone, and count the undoped crystal's own among them.", "The values without an axis are for grains of all orientations side by side. In so low a symmetry the axes are the conductivity's principal ones, which are found anew at each doping and temperature.", "While one sign of carrier conducts, the coefficient depends on how the relaxation time changes with energy, and not on its length. The second set of values has scattering in proportion to the density of states, which in doped crystals missed measurements by more, nearly always falling short, and sometimes had the wrong sign.", "Doping only moves the Fermi level in the static crystal's bands, which is crude at 10²¹ per cm³. Phonon drag and polarons are left out, and whether the crystal can be so doped or so heated isn't calculated.", "The remaining notes are on the crystal's structure and ground state.", "A real form can lie above another if it is made at high pressure or temperature. DFT can also misrank two forms, as r²SCAN puts rutile above anatase, and hcp Co above bcc."], "caution": "Some of these results are doubtful; see the notes after them.", "structure": {"cell": {"a": 7.962, "b": 7.979, "c": 6.721, "beta": 126.03}, "sites": [["Li", "4e", 0, 0.1262, 0.25], ["Sb", "4e", 0, 0.6441, 0.25], ["S", "8f", 0.2288, 0.1531, 0.7422]], "relaxed_in": "r²SCAN", "starting_structure": "a calculated one from the Materials Project"}, "values": {"net_doping_per_cm3": [1e+18, 1e+19, 1e+20, 1e+21], "seebeck_coefficient_microvolt_per_K": {"300 K": [342, 160, 48, null], "600 K": [414, 245, 96, null], "900 K": [42, 276, 140, null]}, "seebeck_coefficient_with_scattering_by_density_of_states_microvolt_per_K": {"300 K": [293, 116, 17, null], "600 K": [374, 188, 42, null], "900 K": [294, 230, 69, null]}, "seebeck_coefficient_by_axis_microvolt_per_K": {"best conducting": {"300 K": [342, 160, 49, null], "600 K": [412, 246, 96, null], "900 K": [21, 274, 140, null]}, "second": {"300 K": [342, 160, 49, null], "600 K": [410, 245, 96, null], "900 K": [-9, 270, 140, null]}, "third": {"300 K": [342, 159, 48, null], "600 K": [432, 244, 95, null], "900 K": [362, 300, 143, null]}}, "conductivity_over_relaxation_time_1e18_per_ohm_m_s": {"300 K": [0.099, 0.96, 7.8, null], "600 K": [0.093, 0.88, 7.5, null], "900 K": [0.29, 0.84, 7.0, null]}, "conductivity_over_relaxation_time_by_axis_1e18_per_ohm_m_s": {"best conducting": {"300 K": [0.15, 1.5, 12, null], "600 K": [0.14, 1.3, 11, null], "900 K": [0.45, 1.3, 11, null]}, "second": {"300 K": [0.11, 1.0, 8.3, null], "600 K": [0.1, 0.94, 8.0, null], "900 K": [0.33, 0.9, 7.5, null]}, "third": {"300 K": [0.041, 0.4, 3.2, null], "600 K": [0.038, 0.37, 3.1, null], "900 K": [0.083, 0.34, 2.9, null]}}, "undoped_seebeck_coefficient_microvolt_per_K": {"300 K": -16, "600 K": -61, "900 K": -83}, "undoped_seebeck_coefficient_with_scattering_by_density_of_states_microvolt_per_K": {"300 K": 837, "600 K": 424, "900 K": 274}, "undoped_seebeck_coefficient_by_axis_microvolt_per_K": {"best conducting": {"300 K": -126, "600 K": -99, "900 K": -106}, "second": {"300 K": -43, "600 K": -118, "900 K": -138}, "third": {"300 K": 809, "600 K": 465, "900 K": 343}}, "undoped_conductivity_over_relaxation_time_1e18_per_ohm_m_s": {"300 K": 2.9e-05, "600 K": 0.023, "900 K": 0.28}, "undoped_conductivity_over_relaxation_time_by_axis_1e18_per_ohm_m_s": {"best conducting": {"300 K": 4.9e-05, "600 K": 0.038, "900 K": 0.44}, "second": {"300 K": 3.2e-05, "600 K": 0.027, "900 K": 0.33}, "third": {"300 K": 7.5e-06, "600 K": 0.0057, "900 K": 0.065}}, "undoped_carriers_of_each_sign_per_cm3": {"300 K": 160000000000000.0, "600 K": 1.4e+17, "900 K": 1.7e+18}, "fermi_level_below_the_valence_band_top_eV": {"300 K": [-0.04, 0.04, 0.22, null], "600 K": [-0.13, 0.0, 0.2, null], "900 K": [-0.19, -0.07, 0.17, null]}, "conductivity_mass_in_electron_masses": {"300 K": [0.28, 0.29, 0.36, null], "600 K": [0.31, 0.32, 0.38, null], "900 K": [0.35, 0.35, 0.4, null]}, "seebeck_mass_in_electron_masses": {"300 K": [0.31, 0.31, 0.35, null], "600 K": [0.32, 0.33, 0.37, null], "900 K": [0.35, 0.36, 0.4, null]}, "highest_power_factor_over_relaxation_time_1e10_W_per_m_K2_s": {"300 K": 2.5, "600 K": 7.7, "900 K": 19}, "doping_at_that_power_factor_per_cm3": {"300 K": 1e+19, "600 K": 6e+20, "900 K": 6e+20}, "seebeck_coefficient_at_that_power_factor_microvolt_per_K": {"300 K": 137, "600 K": 52, "900 K": 79}, "with_a_coefficient_of_at_least_100_microvolt_per_K": {"highest_power_factor_over_relaxation_time_1e10_W_per_m_K2_s": {"600 K": 7.1, "900 K": 15}, "doping_at_that_power_factor_per_cm3": {"600 K": 5e+19, "900 K": 2e+20}, "seebeck_coefficient_at_that_power_factor_microvolt_per_K": {"600 K": 127, "900 K": 101}}, "gap_of_these_bands_eV": 0.58}, "ground_state": {"method": "r²SCAN", "program": "dft", "energy_above_hull_meV_per_atom": 15, "magnetic_order": "none"}, "notes_on_the_results": {"notes": ["The undoped crystal's own electrons and holes change the coefficient by 10 μV/K or more up to 10¹⁸ per cm³ at 600 K and up to 10¹⁹ at 900 K, and the second set's often at heavier doping and lower temperature too. Those values hang on the gap, and on giving electrons and holes the same relaxation time. r²SCAN usually makes a gap too narrow. HSE06 gives these bands a gap of 0.92 eV.", "The bands have a gap of 0.58 eV, against a gap of 0.58 eV without spin–orbit coupling.", "Within 0.3 eV of their top, the valence bands have maxima at the zone-boundary point k = (0, 1, 0) (one valley). Here k is in the reciprocal axes of the conventional cell. Valleys with a barrier of under 15 meV between them count as one. Where two bands cross, the interpolation can make the crossing look like a valley.", "The sums count the calculated bands' states within 1.2 eV of the band edges, with BoltzTraP2's limit on the Fermi function's argument (fd._FD_XMAX) set to 60. For the second set, our script finds the mean squared velocity at each energy in bins of 0.005 meV, on up to eight randomly shifted k-meshes.", "BoltzTraP2 interpolated the bands from 613 k-points that symmetry leaves distinct, and misses further points near the edges by about 3 meV. As a check, the sums were repeated with those further points in the interpolation, with other random shifts. That changes the given tables of Seebeck coefficients and conductivities by 2% or less, with a coefficient's size taken as at least 86 μV/K and at most 500.", "The undoped values hang on the gap, and the coefficient above all on the assumption that electrons and holes have the same relaxation time. At 300, 600 and 900 K the two sets disagree even in its sign, so the bands alone don't settle it. At 300 K they hold only for a perfect crystal, since a real one's defects can outnumber so few carriers.", "A null Seebeck coefficient at one doping is where the Fermi level would lie over 0.5 eV beyond the gap, which wasn't calculated.", "The highest power factor is sought among the dopings of 10¹⁷ to 10²¹ per cm³ that give the coefficient the carriers' own sign, and leave the Fermi level within 0.5 eV of the gap. At 600 and 900 K it is still rising at one of those limits. At 600 and 900 K its coefficient is under 100 μV/K in size, so the carriers' own conduction of heat would leave a poor thermoelectric.", "The remaining notes are on the crystal's structure and ground state.", "The crystal lies 15 meV per atom above another structure of this formula, one from our own calculations in space group Pnma.", "Without spin–orbit coupling, a narrow gap in r²SCAN of a compound of Sb, Te, Hg or Tl can be too wide as well as too narrow."]}, "run_times": {"this_property": ["r²SCAN+SOC single point with band energies, 4 runs (8 atoms, 5×5×5 k-mesh): from 8 s (bands at 40 k-points) to 23 s (bands at 262 k-points) on 16 vCPUs (AMD EPYC), summing to 62 s.", "BoltzTraP2, band interpolation and Boltzmann transport, 2 runs (8 atoms, 6 bands): 65 s (641 irreducible k-points) and 68 s (613 irreducible k-points) on 4 vCPUs (AMD EPYC).", "BoltzTraP2, band interpolation and search for valleys (8 atoms, 6 bands, 613 irreducible k-points): 23 s on 4 vCPUs (AMD EPYC).", "Together these used 27 vCPU-minutes."]}}